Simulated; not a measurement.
{"formula": "YF3", "space_group": "P6_3/mmc", "property": "orbital make-up of the electronic states", "method": {"name": "r²SCAN, with Löwdin's projections of the states", "program": "our DFT code", "known_error": "In our tests on 61 crystals, our DFT code and VASP agreed within 0.05 eV on a centre and 1 point on a share nine times in ten, but another choice of orbitals often changes a share by 10 to 60% of itself, and typically moves a centre by 0.1 eV, or by 0.3 for an early metal's d and 0.7 for a metal's p."}, "notes": ["Our DFT code projects the states on free atoms' orbitals, made orthogonal by Löwdin's method, and our own script averages over energy, so counts and shares are approximate.", "A shell's centre is the mean energy of the middle 80% of its filled states, over all its element's atoms, and its marks are the means around their 10% and 90% points. Its count includes its share of the bonds, so a formally empty shell has one too.", "What a shell has below the lowest energy that is counted, as in the 2s bands of N, O and F, is left out, so its count can be short.", "Energies are from the valence-band top, and states are counted down to −12 eV. A shell may have gaps between its marks, so its centre is a mean and needn't be a level. Weight in a distant band can pull a mark far out, and the centre too.", "The shares of the highest filled and the lowest empty state are means over any states that are degenerate with them. Those within 0.3 eV can differ, since a flatter band nearby can outweigh that state.", "The rest of the states lies in shells that aren't named, such as most elements' outer s, or in no orbital, as between the atoms. Most metals' empty p shells aren't projected on, so their neighbours' counts and shares take in part of that weight.", "The d shell of Y is wide enough to take in part of the neighbours' states, so its weight in the filled states can be too high.", "The remaining notes are on the crystal's structure and ground state.", "The gap of a halide in r²SCAN is typically 25 to 35% too narrow, by our tests."], "structure": {"cell": {"a": 3.921, "c": 6.934}, "sites": [["Y", "2c", "1/3", "2/3", 0.25], ["F", "2b", 0, 0, 0.25], ["F", "4f", "1/3", "2/3", 0.5772]], "relaxed_in": "r²SCAN", "starting_structure": "a calculated one from the Open Quantum Materials Database"}, "values": {"filled_shells": {"Y 4d": {"electrons_per_atom": 0.9, "centre_eV": -2.73, "lower_mark_eV": -3.7, "upper_mark_eV": -1.0}, "F 2p": {"electrons_per_atom": 5.6, "centre_eV": -1.82, "lower_mark_eV": -3.5, "upper_mark_eV": -0.4}}, "shares_within_0.3_eV_of_the_valence_band_top_percent": {"F 2p": 99, "Y 4d": 1, "the rest": 1}, "shares_within_0.3_eV_of_the_conduction_band_bottom_percent": {"Y 4d": 91, "F 2p": 3, "the rest": 6}, "shares_of_the_highest_filled_state_percent": {"F 2p": 99}, "shares_of_the_lowest_empty_state_percent": {"Y 4d": 100}}, "ground_state": {"method": "r²SCAN", "program": "our DFT code", "energy_above_hull_meV_per_atom": 67, "magnetic_order": "none"}, "notes_on_the_results": {"notes": ["The remaining notes are on the crystal's structure and ground state.", "The crystal lies 67 meV per atom above another structure of this formula, a measured one (COD 4124705) in space group Pnma."]}, "run_times": {"this_property": ["Our DFT code, r²SCAN single point with density of states (8 atoms, 256 k-points, 2,048-point k-mesh for the density of states): 11 s on 4 vCPUs (AMD EPYC)."]}}